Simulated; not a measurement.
{"material": "Pnma Cr₃C₂(001) on Pm-3m LaMg(100)", "family": "joints between two conductors", "design": {"substrate": "LaMg", "film": "Cr3C2", "fit": 1}, "method": "One abrupt interface between two stoichiometric slabs in vacuum, at 0 K, with the film strained to the substrate. Indices are on the axes of each space group's standard setting. Each crystal was relaxed beforehand in r²SCAN+rVV10 in VASP. The learned potential PET-MAD ranked its faces and endings, and with D3 chose the arrangement, and but for magnetic metals and some other magnets set the film's thinning and inner displacements and each slab's far face, which DFT holds as they are. r²SCAN+rVV10 in our DFT code (PAW, 480 eV, dipole correction) relaxed up to 6 Å on each side of the interface, and the same atoms of each slab alone, for up to three pairs of endings. The values are those of the pair with the highest work of separation less the cost of its two cuts, which is the potential's less what the bare slabs gain in DFT.", "check_against_measurements": {"summary": "The works were compared with published values for 30 pairs. The 6 pairs of solid elements, whose values rest on estimated surface energies, were 0.27 J/m² off (root mean square), but the 24 of a metal on a carbide, nitride or boride, mostly measured as liquid drops and then raised by 28% (the median by which the solid metals' calculated surface energies exceed their liquids' measured surface tensions), were 1.3 J/m² too high on average, and their differences hardly beat predicting none (1.15 against 1.26 J/m²). The work functions of 41 faces, nearly all of elements, were 0.31 eV off, and 0.11 eV too low on average. Works between other compounds, and the distance, are unchecked. About a fifth of the library was added after this comparison: most of its magnets, ordered alloys and semimetals, every crystal of over 24 atoms, and those with Pr, Nd or a noble gas.", "properties": {"work of separation": {"bar": "missed, with an error in a change of 1.18 J/m², against a bar of 0.45 and 1.44 for predicting no change", "least_change_taken_as_resolved": "1.45 J/m²"}, "contact potential": {"bar": "missed, with an error in a change of 0.41 eV, against a bar of 0.30 and 0.82 for predicting no change", "least_change_taken_as_resolved": "0.45 eV"}}}, "warnings": ["Cr₃C₂ is taken to have no magnetic order, and so has no spin here, whether or not r²SCAN would give it a moment.", "Nothing tests how far the two crystals would react in time, or whether this interface could be grown. Other faces, endings or oxygen contents can give very different values."], "substrate": {"formula": "LaMg", "space_group": "Pm-3m", "lattice_lengths_A": [3.963, 3.963, 3.963], "face": "(100)", "cells_in_the_ending": 1, "outer_planes_before_relaxing": "La, Mg at 2.0 Å", "on_the_relaxed_bare_face": "each element's outermost atom lies at a depth of 0.0 Å for La and 1.9 Å for Mg", "bare_work_function_eV": 2.52}, "film": {"formula": "Cr3C2", "space_group": "Pnma", "lattice_lengths_A": [5.432, 2.79, 11.383], "face": "(001)", "cells_in_the_ending": 1, "outer_planes_before_relaxing": "Cr, CrC at 0.4 Å, CrC at 1.8 Å, Cr at 2.2 Å", "on_the_relaxed_bare_face": "each element's outermost atom lies at a depth of 0.0 Å for Cr and 0.4 Å for C", "note": "The lattice lengths are the unstrained crystal's, and the bare levels the strained film's.", "bare_work_function_eV": 4.7}, "fit": "2 cells of Cr₃C₂(001) on 2 of LaMg(100), with [010] along [011], in 31.4 Å² and 52 atoms; the film is strained by +3.2% and +0.5% in the plane and −1.3% along its normal", "values": {"work_of_separation_J_per_m2": 2.73, "shortest_distance_across_A": 2.57, "contact_potential_eV": 2.18}, "standard_errors": {}, "definitions": {"work_of_separation_J_per_m2": "The energy to part the interface into two relaxed slabs, with the film still strained.", "shortest_distance_across_A": "The shortest distance between an atom of the substrate and one of the film.", "contact_potential_eV": "The film's work function less the substrate's, on the bare faces that join."}, "search": ["the learned potential PET-MAD, with D3's dispersion, relaxed 32 placings of 4 pairs of endings, and has a work of separation of 2.88 J/m² for this one", "LaMg ends, before relaxing and in one cell of its face, in La, Mg at 2.0 Å", "Cr₃C₂ ends, before relaxing and in one cell of its face, in Cr, CrC at 0.4 Å, CrC at 1.8 Å, Cr at 2.2 Å"], "other_endings": ["in the same DFT with Cr₃C₂ ending in CrC, CrC at 0.9 Å, Cr at 2.3 Å, CrC at 2.7 Å, which ranks 0.39 J/m² behind: contact potential +1.66 eV and work of separation 2.33 J/m², with a bare work function of 4.18 eV for Cr₃C₂ and C–La nearest across (its joined cell's furthest atom, of C, moved 0.39 Å)", "in the same DFT with LaMg ending in Mg, La at 2.0 Å, which ranks 0.43 J/m² behind: contact potential +1.19 eV and work of separation 2.29 J/m², with a bare work function of 3.51 eV for LaMg and C–Mg nearest across (its joined cell's furthest atom, of Mg, moved 1.05 Å; less sure, for a slab that may have changed form)"], "bonding": "shortest distance across 2.57 Å (Cr–La, the film's atom first); contacts within 1.17 times their covalent radii and 0.7 Å of both atoms' shortest: Cr–La 19.1 per nm² at 2.57–3.26 Å, C–La 6.4 per nm² at 2.72–2.73 Å", "structure": {"cell_A": [[3.963, 3.963, 0.0], [-3.963, 3.963, 0.0], [0.0, 0.0, 35.84]], "symbols": "Mg La Mg La Mg La Mg La Mg La Mg La C Cr Cr C Cr Cr C C Cr Cr C Cr Cr C Cr Cr C C Cr Cr C Cr Cr C Cr Cr C C Cr Cr C Cr Cr C Cr Cr C C Cr Cr", "substrate_atoms": 12, "positions_from_the_learned_potential_A": [[-1.98, 5.94, 7.02], [0.0, 7.92, 8.99], [-1.98, 5.94, 10.98], [-0.0, 0.01, 12.94], [-1.96, 5.93, 14.86], [0.0, 0.02, 17.31], [1.98, 5.94, 7.02], [0.0, 3.96, 8.99], [1.98, 5.94, 10.98], [0.01, 3.96, 12.93], [-1.99, 1.99, 14.9], [-0.02, 4.0, 16.87], [-1.25, 5.23, 28.82], [2.73, 3.23, 28.64], [0.64, 5.32, 28.32], [0.74, 3.25, 28.18], [-1.46, 5.44, 26.74], [1.98, 3.98, 26.6], [0.54, 5.43, 26.33], [1.41, 2.58, 25.24], [-0.05, 4.04, 25.0], [-0.6, 6.56, 24.64], [1.05, 4.91, 23.47], [1.21, 2.78, 23.23], [-0.84, 4.82, 22.73], [-0.94, 6.91, 22.44], [1.4, 4.57, 21.34], [1.93, 2.05, 20.84], [-0.57, 4.55, 20.74], [2.48, 3.52, 19.57], [-0.01, 5.95, 19.49], [0.51, 3.48, 19.28], [-3.23, 3.25, 28.82], [0.75, 1.25, 28.64], [-1.34, 3.34, 28.32], [-1.24, 1.26, 28.18], [-3.44, 3.46, 26.74], [0.0, 2.0, 26.6], [-1.45, 3.45, 26.33], [-0.58, 0.6, 25.24], [-2.03, 2.05, 25.0], [-2.58, 4.58, 24.64], [-0.93, 2.93, 23.47], [-0.77, 0.79, 23.23], [-2.82, 2.85, 22.73], [-2.92, 4.93, 22.44], [-0.59, 2.59, 21.34], [-0.04, 0.07, 20.82], [-2.57, 2.59, 20.74], [0.47, 1.51, 19.57], [-1.96, 3.99, 19.49], [-1.57, 1.6, 19.25]], "relaxed_positions_A": [[-1.98, 5.94, 7.02], [0.0, 7.92, 8.99], [-1.98, 5.94, 10.98], [-0.0, 0.0, 12.94], [-1.97, 5.94, 14.86], [0.02, -0.02, 17.35], [1.98, 5.94, 7.02], [0.0, 3.96, 8.99], [1.98, 5.94, 10.98], [-0.01, 3.97, 12.91], [-1.97, 1.97, 14.88], [0.01, 3.96, 16.83], [-1.24, 5.21, 28.8], [2.75, 3.21, 28.62], [0.66, 5.3, 28.3], [0.75, 3.23, 28.16], [-1.45, 5.42, 26.72], [2.0, 3.96, 26.58], [0.55, 5.41, 26.31], [1.42, 2.56, 25.22], [-0.04, 4.02, 24.98], [-0.58, 6.54, 24.62], [1.1, 4.86, 23.44], [1.22, 2.76, 23.2], [-0.77, 4.75, 22.71], [-0.9, 6.86, 22.42], [1.45, 4.51, 21.3], [2.0, 1.98, 20.86], [-0.51, 4.49, 20.71], [2.5, 3.5, 19.59], [0.03, 5.9, 19.45], [0.57, 3.41, 19.28], [-3.22, 3.23, 28.8], [0.76, 1.23, 28.62], [-1.32, 3.32, 28.3], [-1.23, 1.24, 28.16], [-3.43, 3.44, 26.72], [0.01, 1.98, 26.58], [-1.43, 3.43, 26.31], [-0.56, 0.58, 25.22], [-2.02, 2.03, 24.98], [-2.57, 4.56, 24.62], [-0.88, 2.88, 23.44], [-0.76, 0.77, 23.2], [-2.76, 2.77, 22.7], [-2.88, 4.88, 22.42], [-0.54, 2.52, 21.3], [0.01, 0.0, 20.84], [-2.52, 2.54, 20.7], [0.48, 1.48, 19.59], [-1.92, 3.95, 19.45], [-1.52, 1.54, 19.26]], "largest_force_eV_per_A": 0.073}, "run_times": ["structure search with the learned potential PET-MAD and D3 (52 atoms): 120 s on 16 vCPUs (AMD EPYC).", "r²SCAN+rVV10 relaxation of a slab in our DFT code, 4 runs (40 to 52 atoms): 69 to 192 s each on 16 vCPUs (Intel Xeon).", "r²SCAN+rVV10 single point of a slab in our DFT code, 4 runs (40 to 52 atoms): 37 to 141 s each on 16 vCPUs (Intel Xeon).", "r²SCAN+rVV10 relaxation of a slab in our DFT code, 3 runs (12 to 52 atoms): 45 to 1,300 s each on 16 vCPUs (Intel Xeon).", "r²SCAN+rVV10 single point of a slab in our DFT code, 3 runs (12 to 52 atoms): 31 to 267 s each on 16 vCPUs (Intel Xeon)."]}